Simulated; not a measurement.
{"formula": "InGaAs2", "space_group": "P-4m2", "property": "Bader charges", "method": {"name": "r²SCAN+rVV10, with Bader's analysis of the density", "program": "our DFT code", "known_error": "In our tests on over 100 crystals, our DFT code's and VASP's mean charges of an element differed by 0.01 e in the median, and by about 0.3 e at most, in perchlorates, where our DFT code's match a calculation with all the electrons."}, "notes": ["A Bader charge is not an oxidation state: in a salt it's usually smaller, and in an alloy it also counts how the atoms share the space.", "Our own script averages the atoms' charges, and gives any maximum of the density on a bond between two like atoms of a non-metal or metalloid to those atoms."], "caution": "The crystal's structure or ground state is in some doubt; see the notes after the results.", "values": {"mean_charges_e": {"In": 0.82, "Ga": 0.77, "As": -0.8}, "mean_basin_volumes_Å3": {"In": 22.8, "Ga": 17.1, "As": 30.5}}, "structure": {"cell": {"a": 4.136, "c": 5.898}, "sites": [["In", "1a", 0, 0, 0], ["Ga", "1c", 0.5, 0.5, 0.5], ["As", "2g", 0, 0.5, 0.2702]], "relaxed_in": "r²SCAN+rVV10", "starting_structure": "a calculated one from the Materials Project"}, "ground_state": {"method": "r²SCAN+rVV10", "program": "our DFT code", "energy_above_hull_meV_per_atom": 23, "magnetic_order": "none"}, "notes_on_the_results": {"notes": ["The remaining notes are on the crystal's structure and ground state.", "Another structure of this formula, one from Alexandria in space group I-42d, lies 15 meV per atom below the crystal.", "In r²SCAN+rVV10, a gap as narrow as this crystal's is often half the real one, or less."]}, "run_times": {"this_property": ["Our DFT code, r²SCAN+rVV10 single point with Bader charges (4 atoms, 392 k-points): 11 s on 4 vCPUs (AMD EPYC)."]}}